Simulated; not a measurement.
{"material": "amorphous In₄₉Mg₂₈Sn₁₇Al₆ oxide", "family": "amorphous oxide semiconductors", "design": {"base": "In", "second": "Sn", "second_percent": 17, "third": "Al", "third_percent": 6, "fourth": "Mg", "fourth_percent": 28}, "nominal_atomic_percent": {"Al": 2.45, "In": 20.04, "Mg": 11.45, "O": 59.1, "Sn": 6.95}, "method": "One cell of this glass, which learned potentials quenched from the melt and DFT then relaxed. One cell's values scatter about the glass's. Springs kept the hot anions from pairing. So fast a quench leaves more disorder than a real glass has, and the composition may really crystallise or unmix. VASP then calculated the cells in r²SCAN+rVV10 at one k-point, without spin. A cell counts as relaxed if no force is over 0.15 eV/Å. A learned potential proposes how the ions follow a strain or a field, and directions in which it slides are pinned. That can leave one cell's modulus a fifth too high. The moduli are Voigt's averages, an upper bound. Neighbours are counted within 1.32 times the cation's usual distance to its three nearest anions, and their means are over the cations. The mean bond length averages each kind of bond's median. The formation energy is from the elements' crystals and molecules, whose runs had their own cutoff and k-meshes, with no correction. The electrons' responses are plain r²SCAN's. The spectrum is of independent electrons on a finer mesh, with the empty bands raised by HSE06's shift. Tauc's line is fitted where α is 30,000 to 200,000 per cm, and no gap is given where it ends well below the cells' lowest transitions. The index is at 633 nm, from ε∞ in a finite field, with that spectrum's dispersion.", "check_against_measurements": {"summary": "Against measurements on dense films and bulk glasses of oxides and oxynitrides, this method's mean error, and its root-mean-square error in a change, were: density 1% low and 5% (45 cases); Young's modulus 18% low and 21% (29 cases); index 1% high and 3% (34 cases); dielectric constant κ 3% low and 37% (76 cases); Tauc gap 13% low and 23% (31 cases, and 1 with no value). Over amorphous materials of all sorts, they were 1% high and 2% for 50 bond lengths, and 1% high and 13% for 53 coordination numbers. No formation energy or thermal conductivity was compared.", "properties": {"density": {"bar": "met", "least_change_taken_as_resolved": "12%"}, "Young's modulus": {"bar": "missed, with an error in a change of 21% (23% among films), against a bar of 11% and 64% for predicting no change", "least_change_taken_as_resolved": "26%"}, "refractive index": {"bar": "missed, with an error in a change of 4.1% among films, against a bar of 3.5% and 19% for predicting no change", "least_change_taken_as_resolved": "7%"}, "dielectric constant κ": {"bar": "missed, with an error in a change of 37% (45% among films), against a bar of 15% and 90% for predicting no change", "least_change_taken_as_resolved": "57%"}, "mean bond length": {"bar": "missed, with an error in a change of 2.7% among films, against a bar of 2% and 22% for predicting no change", "least_change_taken_as_resolved": "4%"}, "mean coordination number": {"bar": "missed, with an error in a change of 13% (15% among films), against a bar of 10% and 69% for predicting no change", "least_change_taken_as_resolved": "17%"}}}, "atoms_in_the_cell": {"Al": 3, "In": 19, "Mg": 11, "O": 58, "Sn": 7}, "density_g_per_cm3": 5.727, "youngs_modulus_gpa": 118.773, "mean_coordination": 5.35, "mean_bond_length_angstrom": 2.1, "formation_energy_ev_per_atom": -2.144, "static_dielectric_constant": 13.104, "refractive_index": 1.974, "bulk_modulus_gpa": 117.535, "shear_modulus_gpa": 44.599, "electronic_dielectric_constant": 3.717, "hse06_gap_between_levels_at_gamma_ev": 2.484, "failures": [], "structure_from_the_learned_potential": {"cubic_cell_side_angstrom": 10.765, "positions_angstrom": {"Al": [[3.927, 3.267, 8.161], [1.92, 8.25, 6.719], [9.514, 0.952, 7.198]], "In": [[4.211, 0.485, 10.058], [6.541, 3.003, 10.504], [7.902, 9.988, 4.92], [4.026, 2.886, 2.576], [5.189, 9.143, 7.216], [3.628, 6.173, 3.275], [0.487, 1.179, 4.409], [5.845, 3.897, 5.592], [5.274, 9.524, 2.655], [4.413, 0.965, 5.47], [2.448, 9.547, 4.303], [7.548, 1.936, 3.167], [3.787, 5.257, 10.751], [2.134, 8.474, 1.14], [0.446, 5.139, 0.777], [0.278, 10.515, 9.913], [10.003, 7.447, 4.744], [7.716, 7.663, 2.405], [9.876, 10.244, 2.038]], "Mg": [[9.835, 2.339, 0.985], [7.783, 10.521, 9.915], [8.513, 4.729, 2.578], [9.331, 4.964, 9.064], [2.12, 0.981, 1.522], [3.828, 6.226, 6.33], [1.536, 7.314, 9.082], [1.217, 4.959, 6.651], [8.323, 8.656, 7.957], [6.761, 1.252, 7.614], [2.176, 0.299, 7.681]], "O": [[9.235, 0.455, 0.277], [6.529, 9.058, 8.938], [7.927, 3.629, 4.323], [5.39, 6.399, 9.845], [2.068, 6.62, 7.325], [7.428, 5.151, 6.43], [8.177, 6.766, 8.918], [4.802, 4.799, 7.357], [10.211, 3.64, 10.198], [2.078, 4.113, 0.015], [2.233, 3.86, 7.896], [4.025, 0.011, 3.672], [6.214, 10.677, 6.104], [0.019, 8.62, 0.955], [0.933, 8.446, 5.282], [10.22, 4.619, 7.435], [0.823, 1.605, 0.229], [5.744, 7.491, 1.77], [5.382, 2.477, 4.125], [8.412, 2.318, 6.833], [9.734, 0.193, 5.596], [2.592, 5.101, 4.917], [10.33, 3.997, 2.321], [4.736, 3.685, 9.735], [9.166, 8.864, 3.424], [8.307, 10.741, 7.985], [9.635, 1.381, 2.903], [2.265, 0.516, 5.688], [4.063, 10.537, 8.048], [3.537, 8.403, 5.946], [1.545, 9.169, 8.142], [6.415, 8.474, 4.209], [0.22, 3.069, 5.21], [2.76, 7.069, 10.572], [4.917, 9.687, 0.553], [6.323, 1.144, 9.646], [1.605, 5.845, 2.449], [2.024, 2.597, 3.133], [8.405, 8.103, 6.054], [7.499, 4.151, 9.1], [4.444, 4.798, 1.94], [3.995, 1.522, 1.12], [5.054, 2.341, 6.951], [8.176, 6.266, 3.877], [9.768, 8.993, 9.214], [7.674, 3.161, 1.461], [7.066, 10.74, 3.063], [0.021, 6.327, 9.867], [7.807, 8.761, 0.515], [8.877, 6.247, 1.219], [2.229, 10.221, 0.066], [1.15, 10.54, 2.882], [2.943, 1.79, 8.922], [10.549, 5.495, 4.97], [0.275, 1.169, 8.186], [3.286, 8.21, 2.863], [5.807, 7.183, 7.013], [5.206, 5.798, 4.726]], "Sn": [[1.032, 4.329, 3.735], [9.371, 7.584, 10.537], [6.871, 6.855, 5.302], [6.481, 5.659, 8.321], [5.923, 8.14, 10.613], [9.205, 3.942, 5.913], [1.212, 2.859, 9.413]]}}, "structure_relaxed_by_dft": {"cubic_cell_side_angstrom": 10.753, "positions_angstrom": {"Al": [[3.92, 3.266, 8.156], [1.924, 8.245, 6.71], [9.501, 0.949, 7.184]], "In": [[4.201, 0.476, 10.035], [6.524, 2.989, 10.504], [7.899, 9.98, 4.915], [4.021, 2.87, 2.585], [5.189, 9.13, 7.205], [3.644, 6.171, 3.266], [0.489, 1.185, 4.39], [5.851, 3.886, 5.585], [5.267, 9.522, 2.65], [4.404, 0.958, 5.484], [2.446, 9.54, 4.296], [7.53, 1.934, 3.17], [3.783, 5.246, 10.743], [2.124, 8.469, 1.154], [0.433, 5.145, 0.787], [0.275, 10.501, 9.895], [9.991, 7.436, 4.731], [7.709, 7.654, 2.397], [9.853, 10.238, 2.035]], "Mg": [[9.812, 2.342, 0.99], [7.762, 10.511, 9.905], [8.499, 4.719, 2.579], [9.315, 4.955, 9.057], [2.12, 0.976, 1.512], [3.827, 6.213, 6.323], [1.549, 7.311, 9.083], [1.215, 4.958, 6.649], [8.312, 8.642, 7.945], [6.748, 1.252, 7.608], [2.162, 0.313, 7.663]], "O": [[9.213, 0.454, 0.274], [6.514, 9.05, 8.93], [7.912, 3.629, 4.318], [5.378, 6.383, 9.83], [2.074, 6.616, 7.322], [7.429, 5.15, 6.426], [8.167, 6.757, 8.913], [4.794, 4.791, 7.356], [10.194, 3.639, 10.196], [2.068, 4.119, 0.026], [2.228, 3.871, 7.903], [4.026, 0.018, 3.678], [6.215, 10.667, 6.091], [0.015, 8.61, 0.952], [0.933, 8.433, 5.276], [10.21, 4.608, 7.432], [0.809, 1.598, 0.232], [5.734, 7.462, 1.767], [5.378, 2.464, 4.127], [8.397, 2.317, 6.822], [9.729, 0.196, 5.581], [2.6, 5.082, 4.916], [10.32, 3.996, 2.33], [4.73, 3.673, 9.728], [9.158, 8.855, 3.419], [8.291, 10.726, 7.97], [9.618, 1.385, 2.904], [2.247, 0.524, 5.674], [4.063, 10.553, 7.993], [3.537, 8.39, 5.931], [1.551, 9.168, 8.135], [6.406, 8.464, 4.199], [0.216, 3.066, 5.207], [2.786, 7.081, 10.564], [4.927, 9.686, 0.55], [6.311, 1.14, 9.626], [1.613, 5.856, 2.449], [2.015, 2.588, 3.13], [8.396, 8.092, 6.048], [7.487, 4.143, 9.106], [4.444, 4.78, 1.94], [4.001, 1.517, 1.115], [5.048, 2.343, 6.95], [8.172, 6.258, 3.87], [9.754, 8.985, 9.196], [7.673, 3.152, 1.461], [7.067, 10.725, 3.046], [0.03, 6.323, 9.851], [7.796, 8.742, 0.512], [8.885, 6.233, 1.218], [2.237, 10.209, 0.062], [1.151, 10.516, 2.866], [2.929, 1.787, 8.913], [10.545, 5.491, 4.97], [0.266, 1.17, 8.173], [3.292, 8.207, 2.862], [5.798, 7.17, 7.006], [5.201, 5.784, 4.72]], "Sn": [[1.038, 4.329, 3.734], [9.362, 7.575, 10.518], [6.862, 6.846, 5.292], [6.471, 5.645, 8.311], [5.904, 8.123, 10.601], [9.194, 3.941, 5.903], [1.204, 2.861, 9.41]]}}, "run_times": ["melt and quench on the learned potential PET-MAD-S 1.6 (with VASP's single points, to correct its pressure), 6 runs (98 to 105 atoms): 3,525 to 5,143 s each on 16 vCPUs (AMD EPYC, Intel Xeon).", "r²SCAN+rVV10 relaxation in VASP, 6 runs (98 to 105 atoms): 498 to 1,169 s each on 16 vCPUs (AMD EPYC, Intel Xeon).", "r²SCAN response to a field in VASP, 4 runs (98 to 100 atoms): 2,292 to 3,267 s each on 16 vCPUs (AMD EPYC).", "r²SCAN+rVV10 force constants in VASP, 4 runs (98 to 100 atoms): 729 to 1,234 s each on 16 vCPUs (AMD EPYC, Intel Xeon).", "r²SCAN+rVV10 elastic constants in VASP, 6 runs (98 to 105 atoms): 1,393 to 2,005 s each on 16 vCPUs (AMD EPYC, Intel Xeon).", "HSE06 levels in VASP, 4 runs (98 to 100 atoms): 250 to 376 s each on 16 vCPUs (AMD EPYC, Intel Xeon).", "r²SCAN optical spectrum in VASP, 4 runs (98 to 100 atoms): 1,402 to 2,390 s each on 16 vCPUs (AMD EPYC, Intel Xeon)."]}